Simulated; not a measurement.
{"material": "amorphous Y₀.₉La₀.₁O₁.₅ on 4H-SiC", "family": "amorphous insulators on GaN and silicon carbide", "design": {"channel": "4H-SiC", "host": "Y", "guest": "La", "share": 0.1, "nitrogen": 0}, "what": "band alignment of amorphous Y₀.₉La₀.₁O₁.₅ on 4H-SiC(0001)", "method": "The line-up is the mean of 10 stacks in r²SCAN, and the insulator's edges are the median of 6 vibrating cells in dielectric-dependent PBE0. All were quenched with the learned potential PET-MAD. The channel's edges are HSE06's, with spin–orbit coupling. The code is our DFT code, but for the channel's lattice and spin–orbit shift and the permittivity, which are VASP's. The interfaces are abrupt, with no interlayer. A stack has a gap if r²SCAN gives it over 0.3 eV at its one k-point. The others are averaged in, and the barriers are unsound if they are the majority. The optical permittivity is from r²SCAN in VASP.", "check_against_measurements": {"summary": "Barriers for holes were compared with 18 photoemission values from three groups, mostly of simple oxides on GaN. A change of insulator within one group's values was 0.63 eV off, against 1.03 eV for predicting no change, but among the metal oxides alone it was hardly better than predicting no change. Barriers for electrons failed the same check (1.6 eV off, no better than no change), and oxynitrides, the interface's own dipole and the other properties are unchecked.", "properties": {"barrier for holes": {"bar": "missed, with an error in a change of 0.63 eV, where 0.5 was allowed and predicting no change gives 1.03", "least_change_taken_as_resolved": "0.65 eV"}}, "failed": {"barrier for electrons": "an error in a change of 1.63 eV, against a bar of 0.50 and 1.60 for predicting no change"}}, "known_limit": "Against 12 measured cases on GaN and SiC, ten of this method's conduction edges were within about 0.8 eV, as often high as low. MgO's was about 3 eV too low, and that of an oxide of Al and Ti 1.5 eV too high. So a change in the barrier for electrons between insulators was no better than predicting none.", "caveats": ["By our own rule, a cell is partly crystallised if its cations' strongest Bragg peak is over half a perfect crystal's. Glassy ones have 0.15 to 0.4 of it, and some lie between.", "The hybrid's gaps of these glasses can miss those of real films by about 2 eV either way. Silica's is 9.9 eV against a measured 8.9 (Afanas'ev and Stesmans, 2000), and MgO's barriers on GaN are 2.3 eV for holes and 0.1 for electrons, against a measured 1.2 and 2.8 (Supardan and colleagues, 2019)."], "caution": "Some of these results are doubtful; see the notes after them.", "percent_of_stacks_with_a_gap": 100.0, "channel_gap_ev": 3.137, "values": {"electron_barrier_ev": -0.086, "hole_barrier_ev": 2.512, "insulator_gap_ev": 5.563, "density_g_cm3": 5.035, "optical_permittivity": 3.78}, "standard_errors_of_sampling": {"electron_barrier_ev": 0.171, "hole_barrier_ev": 0.132, "insulator_gap_ev": 0.115, "density_g_cm3": 0.044, "optical_permittivity": 0.028}, "partly_crystallised_but_counted_with_the_rest": {"stacks": "7 of 10", "cells_of_the_glass": "0 of 6"}, "definitions": "The barrier for holes is the channel's valence edge less the insulator's, and that for electrons is the insulator's conduction edge less the channel's. By our own rule, the glass's valence edge passes over one filled level for every 20 anions, which in oxides usually puts it 0.2 to 0.7 eV under the highest, and with nitrogen can put it further. Its conduction edge passes over up to as many empty levels that are spread over fewer than ten atoms.", "notes_on_the_results": {"caveats": ["Half or more of this design's stacks partly crystallised, so its mean barriers aren't those of a wholly amorphous insulator."]}, "run_times": ["r²SCAN and HSE06 on the channel's crystal in our DFT code (8 atoms): 8 s on 16 vCPUs (Intel Xeon).", "melt, quench and vibrations of the glass with PET-MAD, 6 runs (100 atoms): 885 to 1,551 s each on 4 vCPUs (AMD EPYC, Intel Xeon).", "r²SCAN relaxation of the glass in our DFT code, 6 runs (100 atoms): 104 to 495 s each on 16 vCPUs (AMD EPYC, Intel Xeon).", "levels of the glass in our DFT code, once with HSE06 and twice with dielectric-dependent PBE0, 6 runs (100 atoms): 211 to 516 s each on 16 vCPUs (AMD EPYC, Intel Xeon).", "melt and quench of the insulator on the channel with PET-MAD, 10 runs (270 atoms): 835 to 1,070 s each on 16 vCPUs (AMD EPYC, Intel Xeon).", "r²SCAN relaxation of the stack in our DFT code, 10 runs (366 atoms): 202 to 827 s each on 16 vCPUs (Intel Xeon)."]}